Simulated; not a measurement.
{"formula": "Sc5NbZn4", "space_group": "P4/mmm", "property": "plasma frequency and Fermi velocity", "method": {"name": "r²SCAN", "program": "The DFT code and BoltzTraP2 26.3.1", "known_error": "In our tests on 28 metals, its plasma frequencies missed the measured ones by 13% in the median and were mostly too high, most of all in the magnets Fe and FeSn, at 1.7 and 2.6 times the measured."}, "notes": ["BoltzTraP2 interpolated the bands from 304 irreducible k-points. The sums over the Fermi surface are at 300 K, without spin–orbit coupling. The plasma frequency is Drude's, unscreened. All electrons are taken to have one mean free path λ, which isn't calculated. Correlations that make electrons heavier are left out."], "structure": {"cell": {"a": 3.253, "c": 17.847}, "sites": [["Sc", "1a", 0, 0, 0], ["Sc", "2g", 0, 0, 0.1916], ["Sc", "2g", 0, 0, 0.3866], ["Nb", "1d", 0.5, 0.5, 0.5], ["Zn", "2h", 0.5, 0.5, 0.0957], ["Zn", "2h", 0.5, 0.5, 0.2885]], "relaxed_in": "r²SCAN", "starting_structure": "a calculated one from the Alexandria database"}, "values": {"plasma_frequency_eV": 3.75, "rms_fermi_velocity_1e5_m_per_s": 3.55, "resistivity_times_mean_free_path_1e-16_ohm_m2": 13.5, "lowest_plasma_frequency_eV": 2.92, "highest_plasma_frequency_eV": 4.1, "resistivity_times_mean_free_path_along_best_axis_1e-16_ohm_m2": 11.5, "resistivity_times_mean_free_path_along_worst_axis_1e-16_ohm_m2": 21.2}, "ground_state": {"method": "r²SCAN", "program": "dft", "energy_above_hull_meV_per_atom": 61, "magnetic_order": "none"}, "notes_on_the_results": {"notes": ["The plasma frequency is 4.10 eV in the ab plane and 2.92 along c, with a root mean square of 3.75. On their own k-mesh, these sums have 0.81 states per eV and atom at the Fermi level.", "The resistivity times λ is 11.5 × 10⁻¹⁶ Ω m² in the ab plane and 21.2 along c, with a harmonic mean of 13.5."]}, "run_times": {"this_property": ["r²SCAN single point with band energies (10 atoms, 288 k-points, bands at 56 k-points): 16 s on 4 vCPUs (AMD EPYC).", "r²SCAN single point with band energies, 4 runs (10 atoms, 288 k-points): from 10 s (bands at 128 k-points) to 18 s (bands at 320 k-points) on 16 vCPUs (AMD EPYC), summing to 56 s.", "BoltzTraP2, band interpolation and Boltzmann transport, 3 runs (10 atoms, 9 bands): from 3 s (56 irreducible k-points) to 4 s (304 irreducible k-points) on 4 vCPUs (AMD EPYC), summing to 11 s.", "Together these used 17 vCPU-minutes."]}}